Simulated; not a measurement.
{"title": "Solution and diffusion of O in amorphous ZrB₂", "host": "amorphous ZrB₂", "guest": "O", "method": "Plane-wave PAW DFT in VASP 6.6.1, as means over periodic cells of 100 to 120 atoms that learned potentials quenched. The learned potential PET-MAD-S 1.6 mapped the guest's sites and hops. r²SCAN chose among them, and relaxed the lowest site and the highest saddle. PBEsol and RPBE are single points on those structures, scaled to their own volumes of the host, and may themselves prefer others. The searches, relaxations and vibrations used 400 eV, the k-point (¼, ¼, ¼), Gaussian smearing of 0.15 eV and, for most elements, cheaper PAW files. The final single points used 500 eV, a shifted 2×2×2 mesh and smearing of 0.1 eV, extrapolated to none, with the files B_GW, O_GW_new, Zr_sv. Atoms were moved without spin. r²SCAN's final run was repeated from starting moments for the glass alone, and for another structure if that or a rough test of its own gained over 0.01 eV. The lower counts, and the other methods have no spin. r²SCAN favours moments, so a few μB in a cell needn't mean that the real glass is magnetic. The potential's own forces on the glass alone were subtracted from it, and we added weak springs against the glass's rearrangements, which it puts too low. Sites and tops were ranked by DFT's single points, less the potential's estimate of their further relaxation, and it also chose the steps of DFT's relaxations. The highest saddle was converged on DFT's forces, has a negative curvature along its mode, and was relaxed to both sides. The energies of the other sites and tops are r²SCAN's single points at structures that the potential relaxed, and so are too high, and can lie over the converged saddle. The chain's neighbours and jumps are all the potential's, and its sample of places is spread evenly over the potential's ranking.", "lab_check": "This sort of case hasn't been checked against measurements. For H in metallic glasses, the same calculation mostly gave barriers that were too high, by 30 to 80%, and too low a D.", "known_errors": "Six cells with H, O or F were repeated in r²SCAN in four ways: on a 3×3×3 mesh, at 600 eV with more exact PAW files, relaxed on the final settings, and in a second program (our DFT code). The activation energy of diffusion moved by at most 0.08 eV or 6%, and the solution energy by at most 0.03 eV or 14% for H, and 0.11 eV or 3% for O and F. The search can err by more. A harder map, from another seed, changed neither energy in three cells with H. In six with O or F it left the solution energy alone, and changed the activation energy by −7 to +3%, or once by −13% through a fall of the glass's own. In three with Cl it moved the solution energy by −0.9 to +0.2 eV (up to 70%), and the activation energy by −8 to +39%. Relaxing four more sites in DFT gave a lower total energy in 2 of 12 cells with O or F, by 8 and 24% of the activation energy, perhaps through falls of the glass's own. No other guest had these tests. They came before a further search, with the guest in each host atom's place, which a cell names if it had it. Between the cells of one glass, the activation energy of diffusion has a standard deviation of about 15%. The solution energy's is 0.06 eV for H in alloys and 0.2 eV in nitrides and carbides (of a typical 0.4 eV), 0.2 to 0.3 eV for N, O and F (about 10%), 0.3 to 0.4 eV for B, C and Cl (35 to 50%), and 0.2, 0.45 and 0.7 eV for He, S and Ar (about 20%). Br's is 0.7 eV, as large as its typical value. A smaller difference between two hosts may be chance.", "the_host": {"cells": "3 periodic cells with no surface, chosen from four or five for a low energy and no strong Bragg peak, though so small a cell can be partly ordered or demixed. Learned potentials quenched them from the melt (NEP89, under 1 GPa, at about 9 and 40 K/ps). The learned PET-MAD-S 1.6 annealed each briefly and kept whichever of 600 or more local disturbances, swaps of unlike atoms among them, lowered it, and r²SCAN relaxed it to about zero stress, in our DFT code, which also gave its density and modulus. Such a glass can still settle further, and a deposited film can be more porous, less pure or crystalline.", "atoms_in_a_cell": {"B": 80, "Zr": 40}, "density_g_cm3": 5.58, "rough_bulk_modulus_GPa": 190.0}, "definitions": "The guest is one added, neutral atom in a cell of fixed size. No atom is taken out, so a slow reaction with the film could end lower. Its solution energy is that of the lowest site found, over the glass and one atom's share of triplet O₂ gas, in the same method. The activation energy of permeation is that of the highest saddle on the lowest chain of hops found that repeats without end, in whichever direction is easiest, from the same zero, and can be negative. That of diffusion is the difference of the two. Both are for a dilute guest that has found the lowest site, with no pores, surfaces or other guests, and none of the three includes vibrations. A chain restores the glass once in each period, so any easier way that leaves it changed, as by trading places with its atoms, is missed. Sites at which the potential shows that the glass has had a fall of its own aren't used. Where DFT still finds that the glass's moves at the site or the saddle lower it without the guest, that energy counts from the lower glass. The guest's own damage can hide such a fall, and none is taken out of the total energies of the chain and the other places. Vibrations are the guest's own, harmonic, with the host held, and at the saddle the two highest count. All three can be real there, since the unstable mode also moves the host. A zero-point term is to be added to its energy. D can be off by several orders of magnitude, and by most when cold. It's the chain's mean squared jump times the quantum harmonic rate from the lowest site over the highest saddle, with no tunnelling, no other sites filled and no other saddles. Its mean over the cells is geometric. A partial volume comes from the rise in pressure and the host's rough bulk modulus, and so does the estimated change at a relaxed volume, which isn't included in any value. Neighbours are at most 15% farther than the nearest atom, or 28% once each distance is divided by the sum of the two covalent radii. atoms_near gives the x, y and z from the guest, in Å, of the atoms within 3.4 Å. Charges are Bader's.", "means_over_the_cells": {"solution_energy_eV": {"r²SCAN": -4.21, "PBEsol": -3.87, "RPBE": -3.38}, "activation_energy_of_permeation_eV": {"r²SCAN": -1.32, "PBEsol": -1.29, "RPBE": -0.82}, "activation_energy_of_diffusion_eV": {"r²SCAN": 2.89, "PBEsol": 2.58, "RPBE": 2.56}, "zero-point_terms_eV": {"r²SCAN": {"solution_energy": 0.04, "activation_energy_of_permeation": 0.03, "activation_energy_of_diffusion": -0.01}}, "log10_of_D_in_m²_per_s": {"25 °C": {"r²SCAN": -55.6, "PBEsol": -50.3, "RPBE": -50.1, "spread": 5.5}, "100 °C": {"r²SCAN": -45.7, "PBEsol": -41.6, "RPBE": -41.3, "spread": 4.4}, "400 °C": {"r²SCAN": -28.4, "PBEsol": -26.0, "RPBE": -25.9, "spread": 2.4}}, "log10_of_the_ideal_gas's_pressure_in_bar_that_half_fills_the_lowest_site": {"25 °C": {"r²SCAN": -132.0, "PBEsol": -120.7, "RPBE": -104.2, "spread": 27.9}, "100 °C": {"r²SCAN": -103.6, "PBEsol": -94.5, "RPBE": -81.3, "spread": 22.3}, "400 °C": {"r²SCAN": -53.2, "PBEsol": -48.2, "RPBE": -40.9, "spread": 12.3}}}, "methods_agree_on_the_sign_of": {"solution_energy": true, "activation_energy_of_permeation": true}, "methods'_spread_as_a_%_of_the_activation_energy_of_diffusion": 11, "by_cell": {"cell 1": {"search": "On the potential, 220 starts, 100 shakes of the lower sites and 311 rough paths gave sites at 155 places over 1 Å apart, and 33 saddles. No saddles were found to join 9 of the paths that were refined, which count by their highest points. In its further search for the lowest site, 1761 starts had the guest in a host atom's place, and that atom in a hole beside it.", "solution_energy_eV": {"r²SCAN": -4.18, "PBEsol": -3.75, "RPBE": -3.3}, "activation_energy_of_permeation_eV": {"r²SCAN": -1.25, "PBEsol": -1.2, "RPBE": -0.68}, "activation_energy_of_diffusion_eV": {"r²SCAN": 2.93, "PBEsol": 2.55, "RPBE": 2.63}, "r²SCAN": {"lowest_site": {"neighbours_Å": "Zr 2.15, Zr 2.16, Zr 2.16, Zr 2.30, Zr 2.49", "charge_e": -1.39, "cell's_moment_μB": {"with_the_guest": 0.0, "glass_alone": 0.0}, "wavenumbers_per_cm": "305, 455, 528", "partial_volume_Å³": 8.8, "estimated_change_at_a_relaxed_volume_eV": -0.04, "host's_largest_move_Å": "B 1.70", "without_the_guest": "the glass relaxes to another state, at +0.73 eV on the searches' settings", "atoms_near": "Zr 1.96 -0.26 -0.84; Zr -1.94 0.07 0.94; Zr 0.02 2.15 -0.19; Zr -0.85 -0.37 -2.10; Zr 1.00 -0.14 2.27; B 0.66 -2.46 -1.12; B -0.33 2.05 2.14; B -0.95 -1.70 2.44; B 2.49 1.73 0.72; B -1.55 -2.53 1.06; B -2.39 1.59 -1.36; B 2.50 -1.69 1.08; B 1.32 2.36 1.81; B 0.85 1.23 -2.95"}, "highest_saddle": {"neighbours_Å": "B 1.49, Zr 2.08, Zr 2.11, Zr 2.15", "charge_e": -1.55, "cell's_moment_μB": {"with_the_guest": 0.0, "glass_alone": 0.0}, "wavenumbers_per_cm": "477, 552, 619", "partial_volume_Å³": 8.2, "estimated_change_at_a_relaxed_volume_eV": -0.04, "host's_largest_move_Å": "B 0.68", "without_the_guest": "the glass relaxes back", "atoms_near": "B 0.14 -1.47 -0.17; Zr -0.35 0.22 -2.04; Zr -1.23 0.04 1.72; Zr 2.11 0.41 0.10; B 0.76 -1.72 1.66; B 0.27 2.52 -0.77; B 1.41 -1.62 -1.67; B -2.25 -1.44 -0.85; B -0.83 2.74 0.55; B 1.50 1.93 -1.91; B 2.45 -1.44 1.66; B -2.43 2.18 0.74"}, "total_energies_over_the_lowest_site's_on_the_searches'_settings_eV": {"an_even_sample_of_the_places": [["1 B, 3 Zr", 1.44], ["2 B, 3 Zr", 2.15], ["1 B, 3 Zr", 2.14], ["1 B, 4 Zr", 2.63], ["1 B, 3 Zr", 2.58], ["1 B, 3 Zr", 3.23], ["2 B, 3 Zr", 3.24], ["2 B, 3 Zr", 4.01], ["2 B, 3 Zr", 4.13], ["2 B, 2 Zr", 4.99]], "one_period_of_the_chain": [{"from": "1 B, 3 Zr", "site_eV": 2.72, "jump_Å": 1.4, "through": "1 B, 3 Zr", "converged_saddle_eV": 2.81}, {"from": "1 B, 3 Zr", "site_eV": 1.68, "jump_Å": 2.3, "through": "1 B, 2 Zr", "top_eV": 2.88}, {"from": "1 B, 3 Zr", "site_eV": 1.68, "jump_Å": 0.9, "saddle": "none on the potential"}, {"from": "4 Zr", "site_eV": 0.67, "jump_Å": 0.1, "through": "4 Zr", "top_eV": 0.79}, {"from": "4 Zr", "site_eV": 0.69, "jump_Å": 1.9, "through": "4 Zr", "top_eV": 1.87}, {"from": "1 B, 5 Zr", "site_eV": 1.21, "jump_Å": 2.5, "through": "3 Zr", "top_eV": 2.2}, {"from": "1 B, 4 Zr", "site_eV": 1.64, "jump_Å": 1.4, "through": "1 B, 2 Zr", "top_eV": 2.7}, {"from": "1 B, 3 Zr", "site_eV": 2.7, "jump_Å": 0.7, "through": "1 B, 3 Zr", "converged_saddle_eV": 2.77}, {"from": "2 B, 4 Zr", "site_eV": 2.36, "jump_Å": 0.6, "through": "2 B, 2 Zr", "top_eV": 2.48}, {"from": "2 B, 2 Zr", "site_eV": 2.3, "jump_Å": 1.0, "through": "1 B, 4 Zr", "top_eV": 2.62}, {"from": "1 B, 3 Zr", "site_eV": 1.99, "jump_Å": 1.2, "through": "1 B, 3 Zr", "top_eV": 2.42}, {"from": "1 B, 3 Zr", "site_eV": 1.15, "jump_Å": 1.9, "through": "1 B, 3 Zr", "top_eV": 2.14}, {"from": "1 B, 3 Zr", "site_eV": 1.81, "jump_Å": 0.1, "through": "1 B, 3 Zr", "top_eV": 2.15}, {"from": "2 B, 3 Zr", "site_eV": 2.04, "jump_Å": 0.1, "through": "1 B, 3 Zr", "top_eV": 2.05}, {"from": "1 B, 3 Zr", "site_eV": 1.53, "jump_Å": 0.3, "through": "1 B, 3 Zr", "top_eV": 1.69}, {"from": "1 B, 3 Zr", "site_eV": 1.44, "jump_Å": 0.0, "saddle": "none on the potential"}, {"from": "1 B, 3 Zr", "site_eV": 1.44, "jump_Å": 2.1, "through": "1 B, 3 Zr", "rough_path's_top_eV": 2.18}, {"from": "4 Zr", "site_eV": 0.48, "jump_Å": 1.9, "through": "1 B, 3 Zr", "top_eV": 2.42}, {"from": "1 B, 3 Zr", "site_eV": 1.98, "jump_Å": 0.8, "through": "1 B, 3 Zr", "converged_saddle_eV": 2.8}]}}}, "cell 2": {"search": "On the potential, 220 starts, 100 shakes of the lower sites and 501 rough paths gave sites at 154 places over 1 Å apart, and 49 saddles. No saddles were found to join 10 of the paths that were refined, which count by their highest points. In its further search for the lowest site, 1717 starts had the guest in a host atom's place, and that atom in a hole beside it.", "solution_energy_eV": {"r²SCAN": -4.04, "PBEsol": -3.83, "RPBE": -3.28}, "activation_energy_of_permeation_eV": {"r²SCAN": -1.01, "PBEsol": -1.1, "RPBE": -0.56}, "activation_energy_of_diffusion_eV": {"r²SCAN": 3.02, "PBEsol": 2.74, "RPBE": 2.71}, "r²SCAN": {"lowest_site": {"neighbours_Å": "Zr 2.07, Zr 2.08, Zr 2.08, Zr 2.10", "charge_e": -1.35, "cell's_moment_μB": {"with_the_guest": 0.0, "glass_alone": 0.0}, "wavenumbers_per_cm": "431, 510, 600", "partial_volume_Å³": 6.7, "estimated_change_at_a_relaxed_volume_eV": -0.02, "host's_largest_move_Å": "B 0.39", "without_the_guest": "the glass relaxes back", "atoms_near": "Zr -1.00 1.02 1.50; Zr 0.83 1.43 -1.26; Zr 1.53 -0.75 1.20; Zr -0.10 -1.60 -1.36; B -1.32 -2.13 1.11; B 2.42 -0.69 -1.14; B -1.29 0.46 -2.52; B -2.65 -0.87 1.13; B 1.03 0.72 2.80; B -0.53 3.07 0.27; B 0.15 -3.02 0.95; B 3.11 0.59 -0.20; B 1.72 -0.38 -2.69; B 0.17 0.14 -3.34"}, "highest_saddle": {"neighbours_Å": "B 1.42, Zr 2.08, Zr 2.09, Zr 2.65", "charge_e": -1.47, "cell's_moment_μB": {"with_the_guest": 0.0, "glass_alone": 0.0}, "wavenumbers_per_cm": "151i, 542, 774", "partial_volume_Å³": 6.8, "estimated_change_at_a_relaxed_volume_eV": -0.02, "host's_largest_move_Å": "B 0.61", "without_the_guest": "the glass relaxes back", "atoms_near": "B -0.89 -1.06 -0.30; Zr 0.47 0.83 1.85; Zr 0.09 1.60 -1.33; B -1.22 -1.52 1.43; B -1.66 -0.42 -1.78; B 2.19 1.35 0.03; B -0.39 -1.72 -1.88; Zr -2.55 0.53 0.50; B 0.33 -1.91 2.00; B 2.65 0.31 1.33; Zr 2.54 -0.19 -1.58; B 1.35 2.80 0.44; B 1.21 -2.42 -1.78; B -2.21 1.22 -2.03; Zr -0.09 -3.38 0.05"}, "total_energies_over_the_lowest_site's_on_the_searches'_settings_eV": {"an_even_sample_of_the_places": [["1 B, 4 Zr", 0.56], ["1 B, 4 Zr", 1.56], ["2 B, 3 Zr", 1.91], ["1 B, 4 Zr", 2.7], ["2 B, 3 Zr", 2.63], ["2 B, 3 Zr", 2.9], ["1 B, 4 Zr", 3.21], ["2 B, 2 Zr", 3.49], ["1 B, 3 Zr", 4.07], ["3 B, 2 Zr", 4.42]], "one_period_of_the_chain": [{"from": "1 B, 3 Zr", "site_eV": 2.78, "jump_Å": 2.2, "through": "1 B, 2 Zr", "converged_saddle_eV": 2.99}, {"from": "1 B, 5 Zr", "site_eV": 1.97, "jump_Å": 0.9, "through": "1 B, 3 Zr", "top_eV": 2.3}, {"from": "3 Zr", "site_eV": 2.16, "jump_Å": 1.3, "saddle": "none on the potential"}, {"from": "1 B, 4 Zr", "site_eV": 0.92, "jump_Å": 0.3, "through": "1 B, 4 Zr", "top_eV": 1.25}, {"from": "4 Zr", "site_eV": 1.08, "jump_Å": 3.4, "through": "1 B, 3 Zr", "rough_path's_top_eV": 2.19}, {"from": "4 Zr", "site_eV": 0.09, "jump_Å": 1.6, "through": "3 Zr", "top_eV": 1.93}, {"from": "4 Zr", "site_eV": 1.41, "jump_Å": 1.2, "through": "1 B, 3 Zr", "top_eV": 2.21}, {"from": "1 B, 4 Zr", "site_eV": 2.0, "jump_Å": 0.1, "through": "1 B, 4 Zr", "top_eV": 2.1}, {"from": "1 B, 4 Zr", "site_eV": 2.18, "jump_Å": 2.1, "through": "1 B, 3 Zr", "top_eV": 2.74}, {"from": "1 B, 4 Zr", "site_eV": 0.56, "jump_Å": 1.9, "through": "1 B, 2 Zr", "top_eV": 2.42}, {"from": "1 B, 4 Zr", "site_eV": 1.93, "jump_Å": 0.3, "through": "1 B, 4 Zr", "top_eV": 2.13}, {"from": "1 B, 4 Zr", "site_eV": 1.96, "jump_Å": 2.5, "through": "1 B, 3 Zr", "rough_path's_top_eV": 1.94}, {"from": "1 B, 3 Zr", "site_eV": 1.53, "jump_Å": 0.2, "through": "1 B, 3 Zr", "top_eV": 1.51}, {"from": "1 B, 3 Zr", "site_eV": 1.59, "jump_Å": 1.3, "through": "1 B, 3 Zr", "top_eV": 1.8}, {"from": "4 Zr", "site_eV": 0.18, "jump_Å": 3.5, "through": "1 B, 2 Zr", "rough_path's_top_eV": 2.39}, {"from": "1 B, 4 Zr", "site_eV": 0.78, "jump_Å": 2.3, "through": "3 Zr", "top_eV": 3.02}, {"from": "4 Zr", "site_eV": 1.51, "jump_Å": 0.9, "saddle": "none on the potential"}]}}}, "cell 3": {"search": "On the potential, 220 starts, 100 shakes of the lower sites and 329 rough paths gave sites at 149 places over 1 Å apart, and 30 saddles. No saddles were found to join 11 of the paths that were refined, which count by their highest points. Of its 210 minima, 3 weren't used, as the glass there had made a move that, on the potential, also lowers it without the guest. In its further search for the lowest site, 1753 starts had the guest in a host atom's place, and that atom in a hole beside it.", "solution_energy_eV": {"r²SCAN": -4.4, "PBEsol": -4.02, "RPBE": -3.56}, "activation_energy_of_permeation_eV": {"r²SCAN": -1.7, "PBEsol": -1.58, "RPBE": -1.22}, "activation_energy_of_diffusion_eV": {"r²SCAN": 2.71, "PBEsol": 2.44, "RPBE": 2.34}, "r²SCAN": {"lowest_site": {"neighbours_Å": "Zr 2.10, Zr 2.12, Zr 2.14, Zr 2.19", "charge_e": -1.37, "cell's_moment_μB": {"with_the_guest": 0.0, "glass_alone": 0.0}, "wavenumbers_per_cm": "435, 444, 513", "partial_volume_Å³": 8.6, "estimated_change_at_a_relaxed_volume_eV": -0.03, "host's_largest_move_Å": "B 0.51", "without_the_guest": "the glass relaxes back", "atoms_near": "Zr -0.46 -0.09 2.05; Zr -1.40 0.46 -1.53; Zr 1.92 0.94 0.12; Zr 0.56 -2.10 -0.25; B -0.04 2.57 0.71; B 1.65 -0.75 -2.04; B 0.19 2.78 -0.94; B -2.08 -2.10 -0.18; B -1.53 -2.23 1.28; B 2.86 -1.17 0.67; B 1.74 1.02 -2.44; B -1.43 2.33 1.63; B 0.43 -1.79 -2.72; B -0.11 -2.50 2.17; B 0.26 2.09 -2.64"}, "highest_saddle": {"neighbours_Å": "B 1.43, Zr 2.06, Zr 2.08", "charge_e": -1.54, "cell's_moment_μB": {"with_the_guest": 0.0, "glass_alone": 0.0}, "wavenumbers_per_cm": "237i, 562, 682", "partial_volume_Å³": 13.0, "estimated_change_at_a_relaxed_volume_eV": -0.07, "host's_largest_move_Å": "Zr 0.48", "without_the_guest": "the glass relaxes back", "atoms_near": "B -0.88 1.07 -0.37; Zr 1.80 -0.23 -0.98; Zr -0.99 -1.34 1.24; B -2.08 1.19 0.81; B -0.68 1.61 -1.94; B 1.60 -0.71 2.09; Zr 0.05 1.22 2.49; B 2.76 -1.29 1.02; Zr -1.98 -0.59 -2.50; B 2.23 -2.39 -0.17; Zr 1.08 3.19 -0.32"}, "total_energies_over_the_lowest_site's_on_the_searches'_settings_eV": {"an_even_sample_of_the_places": [["1 B, 3 Zr", 1.29], ["1 B, 4 Zr", 1.55], ["1 B, 3 Zr", 1.96], ["2 B, 2 Zr", 2.47], ["1 B, 4 Zr", 2.54], ["2 B, 4 Zr", 3.04], ["1 B, 3 Zr", 2.9], ["2 B, 2 Zr", 3.11], ["2 B, 2 Zr", 3.45], ["2 B, 4 Zr", 4.39]], "one_period_of_the_chain": [{"from": "4 Zr", "site_eV": 0.23, "jump_Å": 2.8, "through": "1 B, 2 Zr", "converged_saddle_eV": 2.6}, {"from": "1 B, 3 Zr", "site_eV": 1.59, "jump_Å": 0.0, "saddle": "none on the potential"}, {"from": "1 B, 3 Zr", "site_eV": 1.67, "jump_Å": 0.1, "through": "1 B, 3 Zr", "top_eV": 1.76}, {"from": "1 B, 3 Zr", "site_eV": 1.51, "jump_Å": 1.8, "through": "1 B, 3 Zr", "top_eV": 2.6}, {"from": "1 B, 3 Zr", "site_eV": 1.46, "jump_Å": 1.3, "through": "2 B, 3 Zr", "top_eV": 2.18}, {"from": "1 B, 4 Zr", "site_eV": 1.27, "jump_Å": 0.1, "through": "1 B, 4 Zr", "top_eV": 2.06}, {"from": "1 B, 4 Zr", "site_eV": 1.93, "jump_Å": 1.6, "through": "3 Zr", "top_eV": 2.76}, {"from": "4 Zr", "site_eV": 1.83, "jump_Å": 0.2, "saddle": "none on the potential"}, {"from": "4 Zr", "site_eV": 1.49, "jump_Å": 0.1, "through": "4 Zr", "top_eV": 1.73}, {"from": "4 Zr", "site_eV": 1.59, "jump_Å": 0.0, "saddle": "none on the potential"}, {"from": "4 Zr", "site_eV": 1.66, "jump_Å": 1.5, "through": "3 Zr", "top_eV": 2.18}, {"from": "4 Zr", "site_eV": 1.4, "jump_Å": 2.1, "through": "1 B, 3 Zr", "top_eV": 2.4}, {"from": "1 B, 3 Zr", "site_eV": 1.29, "jump_Å": 2.2, "through": "2 B, 3 Zr", "rough_path's_top_eV": 2.41}, {"from": "1 B, 3 Zr", "site_eV": 1.14, "jump_Å": 0.4, "saddle": "none on the potential"}, {"from": "3 Zr", "site_eV": 1.66, "jump_Å": 1.2, "through": "3 Zr", "top_eV": 1.57}, {"from": "1 B, 4 Zr", "site_eV": 1.38, "jump_Å": 1.9, "through": "1 B, 3 Zr", "top_eV": 2.49}, {"from": "1 B, 3 Zr", "site_eV": 2.77, "jump_Å": 1.3, "saddle": "none on the potential"}, {"from": "1 B, 4 Zr", "site_eV": 1.03, "jump_Å": 1.2, "through": "1 B, 4 Zr", "top_eV": 2.04}, {"from": "1 B, 4 Zr", "site_eV": 1.55, "jump_Å": 2.9, "through": "2 Zr", "rough_path's_top_eV": 2.49}, {"from": "3 Zr", "site_eV": 2.27, "jump_Å": 0.5, "through": "1 B, 3 Zr", "top_eV": 2.18}, {"from": "1 B, 3 Zr", "site_eV": 1.48, "jump_Å": 1.1, "through": "1 B, 3 Zr", "top_eV": 1.63}, {"from": "1 B, 3 Zr", "site_eV": 1.62, "jump_Å": 1.3, "through": "1 B, 3 Zr", "top_eV": 2.05}]}}}}, "doubts": ["Some of these results are doubtful; see the notes after them."], "notes_on_the_results": {"doubts": ["In cell 1, at the lowest site one of the host's B atoms has moved 1.7 Å, to another place. The search can miss lower sites of that sort, and the way to this one wasn't calculated.", "In cell 1, the motion across the highest saddle is chiefly that of the host's atoms, so the guest's own vibrations give a poor prefactor.", "In cell 2, the guest at another site set off a fall of the glass's own, of 0.39 eV in r²SCAN on the searches' settings, so this cell isn't fully settled. Counted from that lower glass, the site was less deep. That glass's own saddles weren't calculated, so the activation energies are unsure by about as much as the fall."]}, "run_times": ["r²SCAN relaxation of the glass alone, in VASP, 3 runs (120 atoms): 251 to 416 s each on 16 vCPUs (AMD EPYC, Intel Xeon).", "a map of the guest's sites and hops on the learned potential PET-MAD-S 1.6, 3 runs (121 atoms): 3,845 to 7,719 s each on 32 vCPUs (AMD EPYC, Intel Xeon).", "r²SCAN single points, relaxations and vibrations at the guest's sites, in VASP, 6 runs (121 atoms): 757 to 3,333 s each on 32 vCPUs (AMD EPYC, Intel Xeon).", "final r²SCAN single point without spin, in VASP, 10 runs (120 to 121 atoms): 319 to 818 s each on 32 vCPUs (AMD EPYC, Intel Xeon).", "final r²SCAN single point with spin, in VASP, 3 runs (120 atoms): 1,227 to 1,636 s each on 32 vCPUs (AMD EPYC, Intel Xeon).", "r²SCAN single points with and without spin, in VASP, 7 runs (121 atoms): 386 to 712 s each on 16 vCPUs (AMD EPYC, Intel Xeon).", "final PBEsol single point without spin, in VASP, 10 runs (120 to 121 atoms): 184 to 375 s each on 32 vCPUs (AMD EPYC, Intel Xeon).", "final RPBE single point without spin, in VASP, 10 runs (120 to 121 atoms): 230 to 353 s each on 32 vCPUs (AMD EPYC, Intel Xeon).", "r²SCAN relaxation of the glass with its guest taken out, in VASP, 10 runs (120 atoms): 446 to 2,328 s each on 16 vCPUs (AMD EPYC, Intel Xeon).", "r²SCAN single points, saddles and vibrations along the guest's chains of hops, in VASP, 3 runs (121 atoms): 4,009 to 6,292 s each on 32 vCPUs (AMD EPYC, Intel Xeon).", "the guest in the host's atoms' places, on the learned potential PET-MAD-S 1.6, 3 runs (121 atoms): 3,305 to 3,751 s each on 32 vCPUs (AMD EPYC, Intel Xeon).", "r²SCAN single points of the guest's gas or crystal, in VASP (2 atoms): 526 s on 16 vCPUs (AMD EPYC).", "PBEsol single points of the guest's gas or crystal, in VASP (2 atoms): 488 s on 16 vCPUs (AMD EPYC).", "RPBE single points of the guest's gas or crystal, in VASP (2 atoms): 416 s on 16 vCPUs (AMD EPYC)."]}